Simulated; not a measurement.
{"material": "amorphous SiO₂/largely crystalline HfO₂ with an oxide layer of 75% Mg and 25% Ca", "family": "dipole layers between amorphous silica and largely crystalline hafnia", "design": {"dopant": "Mg", "codopant": "Ca", "share": 25}, "added_cations_1e14_per_cm2": {"Ca": 1.81, "Mg": 5.44}, "method": "Learned potentials made this structure. NEP89 quenched the two films, and PET-MAD relaxed them, and then, with every mass set to 25 u, melted the middle of the stack at 5000 K, held it at 3200 K for 4.5 ps, cooled it to 1400 K in 9 ps and then to 100 K, and relaxed it. r²SCAN at 500 eV (PAW, Γ point, dipole correction) then relaxed it for up to 12 steps, towards 0.12 eV/Å. Atoms tagged 0 stayed where the potentials put them, and those tagged 2 moved as one body. The undoped stacks' and crystalline oxides' values were calculated beforehand in the DFT code, with the same PAW files. A threshold shift is the vacuum step of a blank, which is the same stack with a layer of HfO₂, less this stack's.", "check_against_measurements": "This method missed its check: for six elements, differences between mean shifts were 0.32 V off, where 0.25 was allowed and predicting no change gives 0.44. That supports a large change's direction, and not its size. The other quantities are unchecked. No measured shift was compared for Ca.", "limits": "There is no silicon channel, gate metal or fixed charge, and the layer was put at the interface by hand. The potentials have no explicit long-range electrostatics. PET-MAD's energies favour large dipoles more than r²SCAN's do, so it probably exaggerates differences between layers. The slab's free faces can set its gap. The melt's height is fixed by an assumed volume for each oxide, which the added thickness mostly repeats.", "note": "This is one small glass. Its step scatters from glass to glass by 0.6 to 1.2 V, depending on the layer, so only the mean of many is a prediction. A state's shares are as the DFT code divides it among the atoms, and another division would give other shares.", "zero_of_the_shifts": "The blank only adds HfO₂ to HfO₂, which should shift nothing, yet its vacuum step lies 0.26 ± 0.05 V from that of the stack with no layer, for an unknown cause. So the zero of these shifts is unsure by about that much, and those from the blank were mostly more negative than the measured ones.", "threshold_shift_of_all_cells_V": {"mean": -0.391, "standard_error": 0.074, "cells": 128, "mean_from_the_stack_with_no_layer": -0.126}, "r2SCAN": {"vacuum_step_hafnia_less_silica_eV": -0.19, "slab_gap_eV": 3.786, "highest_filled_state_shares": {"O": 0.96, "Si": 0.0, "Hf": 0.04, "Mg": 0.0, "Ca": 0.0}, "lowest_empty_state_shares": {"O": 0.61, "Si": 0.09, "Hf": 0.1, "Mg": 0.17, "Ca": 0.03}, "threshold_shift_V": -1.734, "largest_force_left_eV_per_angstrom": 0.077, "dopants": {"Ca": {"effective_coordination_number": 4.58, "oxygen_bond_angstrom": 2.369, "share_of_its_oxygens_on_Si": 0.7, "share_of_its_oxygens_on_Hf": 0.6}, "Mg": {"effective_coordination_number": 3.55, "oxygen_bond_angstrom": 1.963, "share_of_its_oxygens_on_Si": 0.6, "share_of_its_oxygens_on_Hf": 0.45}}, "Si_O_Si_bridges": 37, "oxygens_on_one_Si": 22, "O_O_bonds": 0}, "structure_from_the_learned_potentials": {"cell_angstrom": [10.5, 10.5, 28.0], "elements": "O O O O O Si O Si O O O O Si O Si O Si O Si O O O O Si O Si Si Si O Si O O O Si O Si Si O Si Si O O Si O O Si O Si O O O O O O O Si Si O O O O Si O O O O O O Si O O Si O O O O Hf O Hf Hf Hf Hf O O O O O O O Hf O O O O O O Hf O Hf Hf O O O O O O Hf O O O O Hf O Hf O O O Hf O Hf O O O O Hf O O O O O Hf Hf Hf O O Hf Hf O O Hf O Hf Hf Hf O O O O O Mg O Mg O Ca Ca O Mg Mg Mg Mg", "tags": "1110100010101001100111111110100100011111110100100011001110100000010000101121112222212122212111212212111121221121212122222211221222121111121121121111111111111111", "positions_angstrom": [[3.792, 1.834, 13.789], [2.386, 7.825, 9.864], [7.552, 6.789, 9.575], [7.817, 4.798, 7.888], [10.124, 4.3, 12.505], [1.522, 1.25, 6.137], [5.402, 3.393, 7.631], [4.64, 0.647, 6.268], [7.28, 0.851, 13.918], [2.52, 8.545, 5.317], [4.039, 4.56, 9.702], [1.077, 5.396, 6.618], [4.55, 0.363, 9.356], [9.558, 6.74, 7.849], [8.636, 4.002, 6.731], [9.976, 2.636, 14.582], [2.094, 7.14, 11.3], [3.071, 0.876, 6.023], [10.462, 2.067, 8.49], [3.445, 6.278, 11.62], [6.11, 3.274, 18.763], [8.511, 6.304, 11.966], [2.513, 4.031, 14.44], [9.85, 5.467, 11.457], [9.155, 1.914, 12.16], [1.086, 8.866, 13.785], [6.204, 9.482, 11.404], [1.106, 8.886, 6.034], [6.009, 5.442, 11.277], [4.436, 5.568, 5.636], [0.708, 10.421, 5.574], [9.322, 1.034, 8.9], [4.964, 9.688, 5.634], [10.241, 6.297, 6.429], [1.336, 2.779, 5.531], [9.172, 10.282, 17.855], [4.435, 5.049, 11.209], [5.142, 9.893, 12.539], [3.868, 3.451, 13.853], [2.048, 1.779, 17.982], [0.702, 6.342, 11.298], [9.439, 5.01, 9.952], [2.011, 4.146, 6.164], [2.27, 9.563, 14.664], [1.316, 8.785, 7.661], [4.153, 4.334, 8.115], [0.773, 2.712, 9.715], [5.995, 3.208, 6.106], [0.04, 7.7, 5.651], [4.352, 5.691, 7.256], [0.063, 9.984, 13.309], [9.119, 0.847, 16.585], [7.597, 3.036, 6.001], [9.241, 5.176, 5.762], [3.001, 10.247, 9.18], [9.193, 3.145, 13.211], [7.143, 6.602, 11.126], [9.753, 3.099, 7.472], [6.43, 7.905, 11.709], [5.626, 4.54, 5.242], [3.855, 8.33, 7.556], [4.02, 8.399, 5.926], [4.667, 7.1, 5.19], [5.421, 1.825, 5.502], [1.115, 1.322, 7.682], [7.625, 10.248, 11.404], [2.792, 3.655, 7.517], [5.012, 0.698, 7.852], [2.661, 8.774, 8.578], [3.067, 4.83, 5.122], [4.242, 1.686, 10.171], [8.626, 5.834, 8.817], [5.075, 8.225, 18.071], [2.274, 0.642, 19.144], [2.191, 2.043, 22.877], [2.192, 5.748, 19.27], [1.88, 8.658, 16.657], [3.227, 10.044, 16.916], [7.441, 8.44, 22.45], [2.189, 5.854, 21.355], [0.44, 8.441, 22.453], [0.441, 3.19, 22.452], [7.441, 6.967, 21.062], [8.252, 8.709, 15.608], [0.44, 9.692, 20.868], [5.602, 0.557, 19.227], [0.441, 1.719, 21.062], [5.691, 7.295, 22.876], [0.441, 4.442, 20.87], [3.858, 6.545, 18.383], [9.188, 9.734, 22.823], [3.027, 7.116, 16.314], [9.12, 0.736, 19.173], [0.521, 7.861, 14.971], [9.189, 2.043, 22.876], [8.79, 5.744, 15.092], [3.941, 8.44, 22.453], [7.439, 1.718, 21.062], [6.952, 5.097, 14.801], [5.69, 5.854, 21.354], [5.926, 6.849, 15.05], [3.51, 2.244, 17.514], [6.739, 4.587, 16.676], [0.546, 4.556, 16.609], [2.19, 7.294, 22.878], [5.679, 9.552, 15.583], [5.689, 0.605, 21.352], [9.19, 7.293, 22.878], [5.66, 5.893, 19.173], [7.87, 6.797, 17.489], [3.938, 4.44, 20.871], [10.126, 2.754, 16.623], [7.44, 9.691, 20.866], [0.504, 4.936, 18.646], [3.938, 9.69, 20.869], [5.15, 3.801, 14.837], [2.188, 9.735, 22.826], [2.189, 0.605, 21.353], [0.44, 6.968, 21.063], [9.19, 0.605, 21.351], [5.69, 2.044, 22.877], [5.689, 4.486, 22.828], [0.415, 6.893, 17.666], [9.235, 5.61, 19.298], [7.44, 3.19, 22.453], [3.94, 1.718, 21.063], [1.197, 1.415, 16.601], [3.94, 6.966, 21.066], [7.438, 4.441, 20.869], [2.187, 4.485, 22.829], [7.41, 4.97, 18.605], [9.19, 5.854, 21.353], [6.486, 7.998, 16.636], [8.69, 3.264, 17.994], [0.99, 2.919, 18.499], [7.29, 0.176, 15.706], [5.056, 3.338, 16.985], [9.19, 4.483, 22.826], [2.53, 8.314, 18.711], [3.989, 9.888, 18.692], [5.691, 9.736, 22.826], [7.208, 1.616, 18.631], [9.467, 7.161, 16.207], [3.94, 3.189, 22.454], [3.847, 4.923, 17.208], [1.968, 8.147, 12.581], [10.412, 9.287, 17.728], [4.238, 3.914, 12.32], [7.722, 3.736, 13.528], [2.452, 1.964, 9.46], [6.409, 1.672, 16.741], [5.466, 1.1, 13.279], [7.59, 9.828, 17.78], [4.343, 8.445, 14.131], [1.652, 1.345, 14.369], [5.532, 9.728, 9.941], [0.628, 8.228, 19.322], [8.501, 1.223, 10.497], [2.317, 5.236, 15.921], [8.808, 0.15, 12.936]]}, "structure_after_r2SCAN": {"cell_angstrom": [10.5, 10.5, 28.0], "elements": "O O O O O Si O Si O O O O Si O Si O Si O Si O O O O Si O Si Si Si O Si O O O Si O Si Si O Si Si O O Si O O Si O Si O O O O O O O Si Si O O O O Si O O O O O O Si O O Si O O O O Hf O Hf Hf Hf Hf O O O O O O O Hf O O O O O O Hf O Hf Hf O O O O O O Hf O O O O Hf O Hf O O O Hf O Hf O O O O Hf O O O O O Hf Hf Hf O O Hf Hf O O Hf O Hf Hf Hf O O O O O Mg O Mg O Ca Ca O Mg Mg Mg Mg", "tags": "1110100010101001100111111110100100011111110100100011001110100000010000101121112222212122212111212212111121221121212122222211221222121111121121121111111111111111", "positions_angstrom": [[3.771, 1.898, 13.799], [2.384, 7.846, 9.869], [7.543, 6.796, 9.547], [7.817, 4.798, 7.888], [10.115, 4.358, 12.518], [1.522, 1.25, 6.137], [5.402, 3.393, 7.631], [4.64, 0.647, 6.268], [7.268, 0.939, 13.94], [2.52, 8.545, 5.317], [4.042, 4.571, 9.7], [1.077, 5.396, 6.618], [4.552, 0.374, 9.358], [9.558, 6.74, 7.849], [8.636, 4.002, 6.731], [9.957, 2.722, 14.602], [2.086, 7.172, 11.313], [3.071, 0.876, 6.023], [10.462, 2.067, 8.49], [3.424, 6.294, 11.614], [6.095, 3.388, 18.782], [8.507, 6.356, 11.932], [2.51, 4.116, 14.446], [9.844, 5.506, 11.455], [9.138, 1.983, 12.189], [1.088, 8.939, 13.782], [6.21, 9.53, 11.423], [1.106, 8.886, 6.034], [5.995, 5.491, 11.261], [4.436, 5.568, 5.636], [0.708, 10.421, 5.574], [9.317, 1.044, 8.905], [4.964, 9.688, 5.634], [10.241, 6.297, 6.429], [1.336, 2.779, 5.531], [9.161, 10.401, 17.876], [4.427, 5.076, 11.21], [5.155, 9.944, 12.56], [3.861, 3.515, 13.871], [2.029, 1.885, 17.986], [0.689, 6.386, 11.279], [9.439, 5.02, 9.952], [2.011, 4.146, 6.164], [2.268, 9.645, 14.655], [1.316, 8.785, 7.661], [4.153, 4.334, 8.115], [0.762, 2.708, 9.721], [5.995, 3.208, 6.106], [0.04, 7.7, 5.651], [4.352, 5.691, 7.256], [0.082, 10.066, 13.282], [9.091, 0.965, 16.61], [7.597, 3.036, 6.001], [9.241, 5.176, 5.762], [3.004, 10.252, 9.171], [9.17, 3.219, 13.237], [7.134, 6.642, 11.103], [9.753, 3.099, 7.472], [6.44, 7.95, 11.689], [5.626, 4.54, 5.242], [3.855, 8.33, 7.556], [4.02, 8.399, 5.926], [4.667, 7.1, 5.19], [5.421, 1.825, 5.502], [1.115, 1.322, 7.682], [7.624, 10.305, 11.427], [2.792, 3.655, 7.517], [5.012, 0.698, 7.852], [2.661, 8.774, 8.578], [3.067, 4.83, 5.122], [4.236, 1.7, 10.163], [8.626, 5.834, 8.817], [5.049, 8.33, 18.086], [2.255, 0.763, 19.156], [2.162, 2.169, 22.895], [2.161, 5.868, 19.282], [1.858, 8.758, 16.68], [3.204, 10.149, 16.929], [7.411, 8.567, 22.468], [2.16, 5.98, 21.372], [0.411, 8.568, 22.47], [0.412, 3.316, 22.47], [7.412, 7.094, 21.08], [8.246, 8.812, 15.61], [0.41, 9.818, 20.885], [5.576, 0.674, 19.236], [0.412, 1.845, 21.08], [5.662, 7.422, 22.894], [0.412, 4.568, 20.887], [3.839, 6.641, 18.411], [9.159, 9.861, 22.841], [3.009, 7.226, 16.31], [9.1, 0.853, 19.19], [0.504, 7.954, 14.964], [9.16, 2.169, 22.894], [8.757, 5.851, 15.082], [3.912, 8.566, 22.471], [7.41, 1.844, 21.08], [6.928, 5.2, 14.825], [5.66, 5.98, 21.372], [5.915, 6.954, 15.085], [3.486, 2.349, 17.498], [6.722, 4.697, 16.69], [0.512, 4.685, 16.614], [2.161, 7.42, 22.896], [5.672, 9.656, 15.621], [5.66, 0.731, 21.369], [9.161, 7.42, 22.895], [5.645, 6.012, 19.182], [7.872, 6.896, 17.492], [3.909, 4.566, 20.889], [10.112, 2.874, 16.651], [7.41, 9.817, 20.884], [0.475, 5.065, 18.667], [3.909, 9.816, 20.886], [5.136, 3.868, 14.853], [2.158, 9.862, 22.844], [2.16, 0.731, 21.37], [0.411, 7.095, 21.081], [9.161, 0.732, 21.369], [5.661, 2.171, 22.894], [5.66, 4.612, 22.846], [0.39, 7.018, 17.677], [9.209, 5.736, 19.318], [7.411, 3.316, 22.47], [3.911, 1.844, 21.081], [1.172, 1.513, 16.612], [3.911, 7.093, 21.084], [7.409, 4.567, 20.887], [2.158, 4.611, 22.847], [7.396, 5.086, 18.624], [9.161, 5.981, 21.371], [6.485, 8.106, 16.681], [8.676, 3.39, 18.007], [0.986, 3.046, 18.491], [7.276, 0.286, 15.732], [5.046, 3.439, 17.014], [9.16, 4.61, 22.843], [2.507, 8.426, 18.721], [3.969, 9.992, 18.706], [5.661, 9.862, 22.843], [7.184, 1.727, 18.659], [9.449, 7.259, 16.203], [3.911, 3.316, 22.471], [3.841, 5.035, 17.227], [1.956, 8.186, 12.584], [10.418, 9.427, 17.745], [4.245, 3.954, 12.33], [7.702, 3.824, 13.539], [2.434, 1.935, 9.503], [6.391, 1.778, 16.763], [5.455, 1.163, 13.301], [7.588, 9.906, 17.797], [4.34, 8.524, 14.216], [1.633, 1.426, 14.389], [5.535, 9.756, 9.955], [0.61, 8.359, 19.346], [8.525, 1.268, 10.525], [2.302, 5.333, 15.928], [8.802, 0.217, 12.98]]}, "run_times": ["melt and quench of 2 cells with the learned potential PET-MAD, 64 runs (160 atoms): 2,763 to 6,867 s each on 4 vCPUs (AMD EPYC).", "r²SCAN relaxation, 128 runs (160 atoms): 96 to 1,149 s each on 16 vCPUs (AMD EPYC, Intel Xeon).", "HSE06 single point, 4 runs (160 atoms): 396 to 776 s each on 16 vCPUs (AMD EPYC, Intel Xeon)."]}